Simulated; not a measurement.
{"formula": "MgAu5As", "space_group": "P4/mmm", "property": "orbital make-up of the electronic states", "method": {"name": "r²SCAN, with Löwdin's projections of the states", "program": "our DFT code", "known_error": "In our tests on 61 crystals, our DFT code and VASP agreed within 0.05 eV on a centre and 1 point on a share nine times in ten, but another choice of orbitals often changes a share by 10 to 60% of itself, and typically moves a centre by 0.1 eV, or by 0.3 for an early metal's d and 0.7 for a metal's p."}, "notes": ["Our DFT code projects the states on free atoms' orbitals, made orthogonal by Löwdin's method, and our own script averages over energy, so counts and shares are approximate.", "A shell's centre is the mean energy of the middle 80% of its filled states, over all its element's atoms, and its marks are the means around their 10% and 90% points. Its count includes its share of the bonds, so a formally empty shell has one too.", "Energies are from the Fermi level, and states are counted down to −12 eV, or −17 for As 4s and As 4p. A shell may have gaps between its marks, so its centre is a mean and needn't be a level. Weight in a distant band can pull a mark far out, and the centre too.", "Densities of states are of both spins, and are converged to about 5%, except beside narrow peaks and in dips. Those at the Fermi level are averaged over about 0.1 eV, so beside a steep edge they take in its tail.", "These states are calculated without spin–orbit coupling, which would split Au 5d."], "caution": "Some of these results are doubtful; see the notes after them.", "values": {"filled_shells": {"Au 5d": {"electrons_per_atom": 9.7, "centre_eV": -4.69, "lower_mark_eV": -6.4, "upper_mark_eV": -2.9}, "As 4s": {"electrons_per_atom": 1.9, "centre_eV": -11.15, "lower_mark_eV": -12.6, "upper_mark_eV": -2.7}, "As 4p": {"electrons_per_atom": 3.8, "centre_eV": -4.09, "lower_mark_eV": -7.2, "upper_mark_eV": -0.6}}, "states_at_the_fermi_level_per_eV_per_atom": 0.32, "mean_states_per_eV_per_atom_in_ranges_from_the_fermi_level": {"−1.5 to 0 eV": 0.36, "−0.3 to 0 eV": 0.34, "0 to 0.3 eV": 0.33, "0 to 1.5 eV": 0.29}, "shares_at_the_fermi_level_percent": {"As 4p": 27, "Au 5d": 23, "As 4s": 2, "the rest": 49}, "states_at_the_fermi_level_per_eV_per_atom_of_its_element": {"Au 5d": 0.1, "As 4s": 0.036, "As 4p": 0.6}}, "structure": {"cell": {"a": 4.154, "c": 7.537}, "sites": [["Mg", "1a", 0, 0, 0], ["Au", "1c", 0.5, 0.5, 0], ["Au", "4i", 0, 0.5, 0.2642], ["As", "1d", 0.5, 0.5, 0.5]], "relaxed_in": "r²SCAN", "starting_structure": "a calculated one from the Alexandria database"}, "ground_state": {"method": "r²SCAN", "program": "our DFT code", "energy_above_hull_meV_per_atom": 115, "magnetic_order": "none"}, "notes_on_the_results": {"notes": ["Within 1.5 eV of the Fermi level the density of states, per eV and atom and averaged over about 0.1 eV, is highest (0.38) at −1.05 eV. Within 1.5 eV of the Fermi level it is lowest (0.20) at +1.05 eV.", "The rest of the states lies in shells that aren't named, such as most elements' outer s, or in no orbital, as between the atoms. At the Fermi level it is so large that the named shells are a poor description. Most metals' empty p shells aren't projected on, so their neighbours' counts and shares take in part of that weight."]}, "run_times": {"this_property": ["Our DFT code, r²SCAN single point with density of states (7 atoms, 405 k-points, 2,304-point k-mesh for the density of states): 65 s on 4 vCPUs (Intel Xeon)."]}}